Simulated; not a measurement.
{"series": "addition to dangling bonds, as the crystal changes (reaction: GeCl₂(g) → GeCl₂*; face: (001)-2×1; cover of the other sites: H; site: the two atoms of one dimer)", "what_changes": "the crystal", "about": "These values are gathered from the members' own records, and the series may have further members that aren't given here. A pair of members is compared in the methods that have both. The methods disagree on it if two put it in opposite orders, each by more than any stated margin, and it's otherwise too close to tell if one is within that margin. Signs are counted likewise. A percentage is null where the mean size is within the margin. Agreement between methods doesn't show that they're right.", "quantities": [{"quantity": "the reaction energy, in eV", "methods_and_checks": ["Plane-wave PAW DFT on slabs in the DFT code, with no zero-point terms. A learned potential proposed the structures, r²SCAN+rVV10 converged them, and any other method is a single point on those. This sort of step missed our check against measurements. Against the measured activation energy of acetylene's sticking on Si(001), with zero-point terms added and the lowest of our mechanisms, r²SCAN+rVV10 was 0.50 eV too low (311% of its size). On the same structures the error was 0.48 eV (302%) in HSE06-D3(BJ), 0.41 eV (255%) in rev-vdW-DF2, 0.01 eV (6%) in RPBE. An apparent activation energy of sticking is only a rough measure of the saddle's energy from the gas. RPBE has no dispersion term, so can put a state that dispersion binds, as it does a large adsorbed molecule, far too high. The methods' agreement is therefore also counted without it. A value “on a cluster” is a hybrid's on the slab, corrected to the named method on a cluster that is cut from it, and so isn't independent of that hybrid's."], "members": [{"member": "Ge, at the two atoms of one dimer (bare Ge and bare Ge)", "r²SCAN+rVV10": -1.55, "HSE06-D3(BJ)": -1.59, "rev-vdW-DF2": -1.03, "RPBE": -0.49, "ωB97M-V on a cluster": -1.26}, {"member": "Si, at the two atoms of one dimer (bare Si and bare Si)", "note": "Its own record lists a doubt. In its adsorbed state a bond of the gas is already over 20% longer.", "r²SCAN+rVV10": -1.91, "HSE06-D3(BJ)": -1.95, "rev-vdW-DF2": -1.49, "RPBE": -0.94, "ωB97M-V on a cluster": -1.65}], "agreement": {"margin": 0.03, "all methods but RPBE and ωB97M-V on a cluster": {"on_each_member's_sign": {"agree": 2, "disagree": 0}, "on_each_pair's_order": {"agree": 1, "disagree": 0}}, "all methods": {"on_each_member's_sign": {"agree": 2, "disagree": 0}, "on_each_pair's_order": {"agree": 1, "disagree": 0}}, "HSE06-D3(BJ) against r²SCAN+rVV10": {"on_each_member's_sign": {"agree": 2, "disagree": 0}, "on_each_pair's_order": {"agree": 1, "disagree": 0}, "mean_difference": -0.04, "mean_absolute_difference_as_percent_of_the_mean_size": 2.3, "mean_absolute_difference_in_changes_between_members_as_percent_of_their_mean_size": 0.0}, "rev-vdW-DF2 against r²SCAN+rVV10": {"on_each_member's_sign": {"agree": 2, "disagree": 0}, "on_each_pair's_order": {"agree": 1, "disagree": 0}, "mean_difference": 0.47, "mean_absolute_difference_as_percent_of_the_mean_size": 27.2, "mean_absolute_difference_in_changes_between_members_as_percent_of_their_mean_size": 27.8}, "RPBE against r²SCAN+rVV10": {"on_each_member's_sign": {"agree": 2, "disagree": 0}, "on_each_pair's_order": {"agree": 1, "disagree": 0}, "mean_difference": 1.02, "mean_absolute_difference_as_percent_of_the_mean_size": 58.7, "mean_absolute_difference_in_changes_between_members_as_percent_of_their_mean_size": 25.0}, "ωB97M-V on a cluster against r²SCAN+rVV10": {"on_each_member's_sign": {"agree": 2, "disagree": 0}, "on_each_pair's_order": {"agree": 1, "disagree": 0}, "mean_difference": 0.275, "mean_absolute_difference_as_percent_of_the_mean_size": 15.9, "mean_absolute_difference_in_changes_between_members_as_percent_of_their_mean_size": 8.3}}}]}